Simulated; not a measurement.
{"formula": "Ba3MoO6", "space_group": "C2/m", "property": "electric field gradients and quadrupole couplings", "method": {"name": "r²SCAN", "program": "dft", "known_error": "In our tests on 74 crystals, 83 quadrupole couplings of various elements lay typically 10% from the measured ones, and within 25% four times in five, though small ones can be far off."}, "notes": ["The gradients are for atoms at rest. Vzz is the tensor's principal value of largest size. A coupling is the size of eQVzz/h, for the isotope's tabulated quadrupole moment Q (Stone, IAEA, INDC(NDS)-0833, 2021). A site's number counts its element's sites in the structure's order.", "The remaining notes are on the crystal's structure and ground state.", "The gap in r²SCAN is typically 20 to 30% too narrow, by our tests."], "caution": "Some of these results are doubtful; see the notes after them.", "values": {"sites": {"Ba1": {"Vzz_1e21_V_per_m2": -12.5, "asymmetry": 0.17, "isotope": "137Ba", "quadrupole_coupling_size_MHz": 71.2, "highest_NQR_line_MHz": 35.8}, "Ba2": {"Vzz_1e21_V_per_m2": 8.52, "asymmetry": 0.83, "isotope": "137Ba", "quadrupole_coupling_size_MHz": 48.6, "highest_NQR_line_MHz": 27.0}, "Mo": {"Vzz_1e21_V_per_m2": -1.09, "asymmetry": 0.82, "isotope": "95Mo", "quadrupole_coupling_size_MHz": 0.577, "highest_NQR_line_MHz": 0.157}, "O1": {"Vzz_1e21_V_per_m2": -1.22, "asymmetry": 0.54, "Vzz_axis": "at 66° to its shortest bond (to Mo)", "isotope": "17O", "quadrupole_coupling_size_MHz": 0.758, "highest_NQR_line_MHz": 0.216}, "O2": {"Vzz_1e21_V_per_m2": -0.96, "asymmetry": 0.87, "Vzz_axis": "at 62° to its shortest bond (to Mo)", "isotope": "17O", "quadrupole_coupling_size_MHz": 0.592, "highest_NQR_line_MHz": 0.16}}}, "structure": {"cell": {"a": 10.503, "b": 6.091, "c": 6.315, "beta": 123.38}, "sites": [["Ba", "2a", 0, 0, 0], ["Ba", "4i", 0.243, 0, 0.7272], ["Mo", "2d", 0, 0.5, 0.5], ["O", "4i", 0.2956, 0, 0.1996], ["O", "8j", 0.0588, 0.2769, 0.3523]], "relaxed_in": "r²SCAN", "starting_structure": "a calculated one from the Alexandria database"}, "ground_state": {"method": "r²SCAN", "program": "dft", "energy_above_hull_meV_per_atom": 26, "magnetic_order": "none"}, "notes_on_the_results": {"notes": ["By Löwdin's projections, O1's p orbital along the axis of Vzz holds 1.65 electrons, and the two across it 1.63 each on average; O2's p orbital along the axis of Vzz holds 1.65 electrons, and the two across it 1.63 each on average. These counts move charge from anions to cations, so they compare only between sites with like neighbours, and to about 0.03 electron. So small an imbalance says little about the gradient.", "Where the asymmetry is near 1, Vzz's sign and axis say little."]}, "run_times": {"this_property": ["r²SCAN single point with electric field gradients (10 atoms, 6×6×6 k-mesh): 7 s on 4 vCPUs (AMD EPYC).", "r²SCAN single point (10 atoms, 6×6×6 k-mesh): 9 s on 4 vCPUs (AMD EPYC).", "Together these used 64 vCPU-seconds."]}}